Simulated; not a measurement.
{"formula": "K2MoO2(PO4)", "space_group": "Fmm2", "property": "electric field gradients and quadrupole couplings", "method": {"name": "r²SCAN+U (U = 2.7 eV on Mo)", "program": "dft", "known_error": "In our tests on 74 crystals, none a known magnet or with a U, 83 quadrupole couplings lay typically 10% from the measured ones, but small ones can be far off, and in four salts with nearly degenerate d orbitals Fe's Mössbauer splittings were mostly 1.6 to 3 times too large."}, "notes": ["The gradients are for atoms at rest. Vzz is the tensor's principal value of largest size. A coupling is the size of eQVzz/h, for the isotope's tabulated quadrupole moment Q (Stone, IAEA, INDC(NDS)-0833, 2021). A site's number counts its element's sites in the structure's order.", "The gradients are those of the magnetic state, whose order, uneven filling of the orbitals or slight distortion can give a site a gradient or an asymmetry that the structure's symmetry forbids. Where it makes a site's atoms differ, the largest is given. An NQR line leaves out the hyperfine field of that order, which would split it.", "The remaining notes are on the crystal's structure and ground state.", "The gap in r²SCAN+U may be too narrow, but a U on Mo or W can also open a gap in a crystal that is really a metal.", "r²SCAN+U can choose the wrong magnetic order, or give one to a crystal that really has none.", "A U can give moments to a compound with one d electron that really has none, as it does the metal SrVO₃, and VO₂, whose ions really pair."], "caution": "Some of these results are doubtful; see the notes after them.", "structure": {"cell": {"a": 6.663, "b": 11.862, "c": 7.2}, "sites": [["K", "8b", 0.25, 0.25, 0], ["Mo", "4a", 0, 0, 0.1294], ["P", "4a", 0, 0, 0.7286], ["O", "8c", 0, 0.1016, 0.8627], ["O", "8c", 0, 0.1307, 0.2457], ["O", "8d", 0.186, 0, 0.6021]], "relaxed_in": "r²SCAN+U (U = 2.7 eV on Mo)", "starting_structure": "a calculated one from the Alexandria database"}, "values": {"sites": {"K": {"Vzz_1e21_V_per_m2": -3.48, "asymmetry": 0.56, "Vzz_axis": "at 26° to its shortest bond (to O)", "isotope": "39K", "quadrupole_coupling_size_MHz": 5.08, "highest_NQR_line_MHz": 2.67}, "Mo": {"Vzz_1e21_V_per_m2": -10.5, "asymmetry": 0.31, "isotope": "95Mo", "quadrupole_coupling_size_MHz": 5.57, "highest_NQR_line_MHz": 1.64}, "P": {"Vzz_1e21_V_per_m2": -0.49, "asymmetry": 0.87}, "O1": {"Vzz_1e21_V_per_m2": 7.25, "asymmetry": 0.76, "isotope": "17O", "quadrupole_coupling_size_MHz": 4.49, "highest_NQR_line_MHz": 1.23}, "O2": {"Vzz_1e21_V_per_m2": -1.14, "asymmetry": 0.43, "isotope": "17O", "quadrupole_coupling_size_MHz": 0.705, "highest_NQR_line_MHz": 0.204}, "O3": {"Vzz_1e21_V_per_m2": 10.1, "asymmetry": 0.01, "isotope": "17O", "quadrupole_coupling_size_MHz": 6.22, "highest_NQR_line_MHz": 1.87}}}, "ground_state": {"method": "r²SCAN+U", "program": "dft", "energy_above_hull_meV_per_atom": 39, "magnetic_order": "antiferromagnetic"}, "notes_on_the_results": {"notes": ["Where the asymmetry is near 1, Vzz's sign and axis say little.", "The remaining notes are on the crystal's structure and ground state.", "The electrons with a U may settle in several states, and this is the lowest that a search found in this cell."]}, "run_times": {"this_property": ["r²SCAN+U single point with electric field gradients (20 atoms, 144 k-points, spin-polarised): 13 s on 16 vCPUs (AMD EPYC)."]}}